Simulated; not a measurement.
{"formula": "Y6PtS5", "space_group": "C2/m", "property": "Bader charges", "method": {"name": "r²SCAN, with Bader's analysis of the density", "program": "our DFT code", "known_error": "In our tests on over 100 crystals, our DFT code's and VASP's mean charges of an element differed by 0.01 e in the median, and by about 0.3 e at most, in perchlorates, where our DFT code's match a calculation with all the electrons."}, "notes": ["A Bader charge is not an oxidation state: in a salt it's usually smaller, and in an alloy it also counts how the atoms share the space.", "Our own script averages the atoms' charges, and gives any maximum of the density on a bond between two like atoms of a non-metal or metalloid to those atoms.", "Electrons between the atoms, as in an electride, count as an atom's unless the density has a maximum there.", "The values leave out spin–orbit coupling."], "values": {"mean_charges_e": {"Y": 1.78, "Pt": -2.48, "S": -1.64}, "mean_basin_volumes_Å3": {"Y": 15.1, "Pt": 34.4, "S": 27.4}}, "structure": {"cell": {"a": 6.864, "b": 11.88, "c": 6.836, "beta": 109.67}, "sites": [["Y", "4i", 0.2482, 0, 0.7504], ["Y", "8j", 0.2469, 0.1659, 0.2463], ["Pt", "2a", 0, 0, 0], ["S", "2d", 0, 0.5, 0.5], ["S", "4g", 0, 0.3342, 0], ["S", "4h", 0, 0.1712, 0.5]], "relaxed_in": "r²SCAN", "starting_structure": "a calculated one from the Alexandria database"}, "ground_state": {"method": "r²SCAN", "program": "our DFT code", "energy_above_hull_meV_per_atom": 0, "magnetic_order": "none"}, "run_times": {"this_property": ["Our DFT code, r²SCAN single point with Bader charges (12 atoms, 392 k-points): 14 s on 16 vCPUs (AMD EPYC)."]}}